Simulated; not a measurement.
{"material": "amorphous Lu₀.₇Zr₀.₃O₁.₆₅ on 4H-SiC", "family": "amorphous insulators on GaN and silicon carbide", "design": {"channel": "4H-SiC", "host": "Lu", "guest": "Zr", "share": 0.3, "nitrogen": 0}, "what": "band alignment of amorphous Lu₀.₇Zr₀.₃O₁.₆₅ on 4H-SiC(0001)", "method": "The line-up is the mean of 10 stacks in r²SCAN, and the insulator's edges are the median of 6 vibrating cells in dielectric-dependent PBE0. All were quenched with the learned potential PET-MAD. The channel's edges are HSE06's, with spin–orbit coupling. The code is our DFT code, but for the channel's lattice and spin–orbit shift and the permittivity, which are VASP's. The interfaces are abrupt, with no interlayer. A stack has a gap if r²SCAN gives it over 0.3 eV at its one k-point. The others are averaged in, and the barriers are unsound if they are the majority. The optical permittivity is from r²SCAN in VASP.", "check_against_measurements": {"summary": "Barriers for holes were compared with 18 photoemission values from three groups, mostly of simple oxides on GaN. A change of insulator within one group's values was 0.63 eV off, against 1.03 eV for predicting no change, but among the metal oxides alone it was hardly better than predicting no change. Barriers for electrons failed the same check (1.6 eV off, no better than no change), and oxynitrides, the interface's own dipole and the other properties are unchecked.", "properties": {"barrier for holes": {"bar": "missed, with an error in a change of 0.63 eV, where 0.5 was allowed and predicting no change gives 1.03", "least_change_taken_as_resolved": "0.65 eV"}}, "failed": {"barrier for electrons": "an error in a change of 1.63 eV, against a bar of 0.50 and 1.60 for predicting no change"}}, "known_limit": "Against 12 measured cases on GaN and SiC, ten of this method's conduction edges were within about 0.8 eV, as often high as low. MgO's was about 3 eV too low, and that of an oxide of Al and Ti 1.5 eV too high. So a change in the barrier for electrons between insulators was no better than predicting none.", "caveats": ["By our own rule, a cell is partly crystallised if its cations' strongest Bragg peak is over half a perfect crystal's. Glassy ones have 0.15 to 0.4 of it, and some lie between.", "The hybrid's gaps of these glasses can miss those of real films by about 2 eV either way. Silica's is 9.9 eV against a measured 8.9 (Afanas'ev and Stesmans, 2000), and MgO's barriers on GaN are 2.3 eV for holes and 0.1 for electrons, against a measured 1.2 and 2.8 (Supardan and colleagues, 2019)."], "percent_of_stacks_with_a_gap": 100.0, "channel_gap_ev": 3.137, "values": {"electron_barrier_ev": 0.491, "hole_barrier_ev": 2.195, "insulator_gap_ev": 5.822, "density_g_cm3": 8.096, "optical_permittivity": 3.914}, "standard_errors_of_sampling": {"electron_barrier_ev": 0.095, "hole_barrier_ev": 0.1, "insulator_gap_ev": 0.068, "density_g_cm3": 0.049, "optical_permittivity": 0.024}, "partly_crystallised_but_counted_with_the_rest": {"stacks": "0 of 10", "cells_of_the_glass": "1 of 6"}, "definitions": "The barrier for holes is the channel's valence edge less the insulator's, and that for electrons is the insulator's conduction edge less the channel's. By our own rule, the glass's valence edge passes over one filled level for every 20 anions, which in oxides usually puts it 0.2 to 0.7 eV under the highest, and with nitrogen can put it further. Its conduction edge passes over up to as many empty levels that are spread over fewer than ten atoms.", "run_times": ["r²SCAN and HSE06 on the channel's crystal in our DFT code (8 atoms): 8 s on 16 vCPUs (Intel Xeon).", "melt, quench and vibrations of the glass with PET-MAD, 6 runs (98 atoms): 1,719 to 1,880 s each on 4 vCPUs (AMD EPYC).", "r²SCAN relaxation of the glass in our DFT code, 6 runs (98 atoms): 248 to 1,108 s each on 16 vCPUs (AMD EPYC, Intel Xeon).", "levels of the glass in our DFT code, once with HSE06 and twice with dielectric-dependent PBE0, 6 runs (98 atoms): 368 to 1,515 s each on 16 vCPUs (AMD EPYC, Intel Xeon).", "melt and quench of the insulator on the channel with PET-MAD, 10 runs (270 atoms): 746 to 1,588 s each on 16 vCPUs (AMD EPYC, Intel Xeon).", "r²SCAN relaxation of the stack in our DFT code, 10 runs (366 atoms): 353 to 1,297 s each on 16 vCPUs (Intel Xeon)."]}